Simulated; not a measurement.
{"formula": "Zr3Ni4Sb2As2", "space_group": "I-42m", "property": "Seebeck coefficient against doping and temperature", "of": {"carriers": "electrons"}, "method": {"name": "Boltzmann equation at a constant relaxation time, on HSE06's bands with spin–orbit coupling, as our own script fitted them to its levels and r²SCAN's", "program": "The DFT code and BoltzTraP2 26.3.1", "known_error": "In our tests on 16 doped crystals with gaps under 1 eV in r²SCAN, it missed 66 measured coefficients by 20 μV/K in the median, and nine in ten by under 70."}, "notes": ["BoltzTraP2 interpolated the bands from 174 k-points that symmetry leaves distinct, and misses further points near the edges by about 2 meV.", "Each mass is that of one parabolic band with as many electrons and the same conductivity or Seebeck coefficient. Those are of the electrons alone, and count the undoped crystal's own among them.", "The values without an axis are for grains of all orientations side by side.", "While one sign of carrier conducts, the coefficient depends on how the relaxation time changes with energy, and not on its length. The second set of values has scattering in proportion to the density of states, which in doped crystals missed measurements by more, nearly always falling short, and sometimes had the wrong sign.", "Doping only moves the Fermi level in the static crystal's bands, which is crude at 10²¹ per cm³. Phonon drag and polarons are left out, and whether the crystal can be so doped or so heated isn't calculated."], "caution": "Some of these results are doubtful; see the notes after them.", "values": {"net_doping_per_cm3": [1e+18, 1e+19, 1e+20, 1e+21], "seebeck_coefficient_microvolt_per_K": {"300 K": [-406, -220, -118, -49], "600 K": [-566, -376, -216, -92], "900 K": [-293, -452, -282, -127]}, "seebeck_coefficient_with_scattering_by_density_of_states_microvolt_per_K": {"300 K": [-336, -146, -13, -29], "600 K": [-442, -248, -89, -50], "900 K": [-365, -326, -157, -67]}, "seebeck_coefficient_by_axis_microvolt_per_K": {"a": {"300 K": [-396, -208, -98, -48], "600 K": [-543, -353, -198, -92], "900 K": [-286, -436, -270, -128]}, "c": {"300 K": [-477, -296, -174, -50], "600 K": [-640, -446, -258, -92], "900 K": [-308, -487, -307, -125]}}, "conductivity_over_relaxation_time_1e18_per_ohm_m_s": {"300 K": [0.065, 0.62, 4.7, 42], "600 K": [0.051, 0.5, 4.5, 41], "900 K": [0.11, 0.46, 4.3, 40]}, "conductivity_over_relaxation_time_by_axis_1e18_per_ohm_m_s": {"a": {"300 K": [0.085, 0.81, 5.2, 39], "600 K": [0.058, 0.56, 4.7, 38], "900 K": [0.11, 0.47, 4.3, 37]}, "c": {"300 K": [0.024, 0.25, 3.7, 49], "600 K": [0.036, 0.37, 4.2, 48], "900 K": [0.1, 0.43, 4.4, 45]}}, "undoped_seebeck_coefficient_microvolt_per_K": {"600 K": -141, "900 K": -107}, "undoped_seebeck_coefficient_with_scattering_by_density_of_states_microvolt_per_K": {"600 K": -477, "900 K": -297}, "undoped_seebeck_coefficient_by_axis_microvolt_per_K": {"a": {"600 K": -182, "900 K": -104}, "c": {"600 K": -34, "900 K": -112}}, "undoped_conductivity_over_relaxation_time_1e18_per_ohm_m_s": {"600 K": 0.0038, "900 K": 0.095}, "undoped_conductivity_over_relaxation_time_by_axis_1e18_per_ohm_m_s": {"a": {"600 K": 0.0042, "900 K": 0.097}, "c": {"600 K": 0.0032, "900 K": 0.091}}, "undoped_carriers_of_each_sign_per_cm3": {"600 K": 4.6e+16, "900 K": 1.3e+18}, "fermi_level_above_the_conduction_band_bottom_eV": {"300 K": [-0.06, 0.01, 0.11, 0.31], "600 K": [-0.19, -0.07, 0.07, 0.3], "900 K": [-0.31, -0.18, 0.01, 0.28]}, "conductivity_mass_in_electron_masses": {"300 K": [0.44, 0.45, 0.6, 0.67], "600 K": [0.56, 0.57, 0.62, 0.68], "900 K": [0.63, 0.63, 0.65, 0.7]}, "seebeck_mass_in_electron_masses": {"300 K": [0.51, 0.53, 0.95, 1.6], "600 K": [0.9, 0.93, 1.2, 1.6], "900 K": [1.2, 1.3, 1.4, 1.6]}, "highest_power_factor_over_relaxation_time_1e10_W_per_m_K2_s": {"300 K": 12, "600 K": 36, "900 K": 64}, "doping_at_that_power_factor_per_cm3": {"300 K": 5e+20, "600 K": 7e+20, "900 K": 1e+21}, "seebeck_coefficient_at_that_power_factor_microvolt_per_K": {"300 K": -77, "600 K": -112, "900 K": -129}, "with_a_coefficient_of_at_least_100_microvolt_per_K": {"highest_power_factor_over_relaxation_time_1e10_W_per_m_K2_s": {"300 K": 10}, "doping_at_that_power_factor_per_cm3": {"300 K": 2e+20}, "seebeck_coefficient_at_that_power_factor_microvolt_per_K": {"300 K": -100}}, "gap_of_these_bands_eV": 0.75}, "structure": {"cell": {"a": 5.995, "c": 11.486}, "sites": [["Zr", "2a", 0, 0, 0], ["Zr", "4d", 0, 0.5, 0.25], ["Ni", "8i", 0.2433, 0.2433, 0.1225], ["Sb", "4e", 0, 0, 0.2653], ["As", "4c", 0, 0.5, 0]], "relaxed_in": "r²SCAN", "starting_structure": "a calculated one from the Open Quantum Materials Database"}, "ground_state": {"method": "r²SCAN", "program": "dft", "energy_above_hull_meV_per_atom": 70, "magnetic_order": "none"}, "notes_on_the_results": {"notes": ["The bands are r²SCAN's, corrected by a fit to HSE06's own levels at 47 k-points. Near the edges the fit misses a point that is left out of it by about 16 meV, on average.", "The bands have a gap of 0.75 eV, against a gap of 0.59 eV in r²SCAN with spin–orbit coupling. HSE06 was made self-consistent on a thin k-mesh, which can widen a narrow gap by about 0.05 eV.", "Within 0.3 eV of their bottom, the conduction bands have minima at the zone-boundary point k = (0, 0, 1) (one valley), at the zone-boundary point k = (0, 0, 1) (one valley, 0.13 eV higher) and at the zone-boundary point k = (0, 0, 1) (one valley, 0.17 eV higher). Here k is in the reciprocal axes of the conventional cell. Near the valence band's top the fit misses one of HSE06's own levels by 32 meV. Valleys with a barrier of under 15 meV between them count as one.", "The undoped crystal's own electrons and holes change the coefficient by 10 μV/K or more up to 10¹⁹ per cm³ at 900 K, and the second set's often at heavier doping and lower temperature too. Those values hang on the gap, and on giving electrons and holes the same relaxation time.", "The undoped values hang on the gap, and the coefficient above all on the assumption that electrons and holes have the same relaxation time. At 600 K they hold only for a perfect crystal, since a real one's defects can outnumber so few carriers. At 300 K the gap is too wide for the sums to give them.", "The highest power factor is sought among the dopings of 10¹⁷ to 10²¹ per cm³ that give the coefficient the carriers' own sign, and leave the Fermi level within 0.5 eV of the gap. At 300 K its coefficient is under 100 μV/K in size, so the carriers' own conduction of heat would leave a poor thermoelectric.", "The remaining notes are on the crystal's structure and ground state.", "Without spin–orbit coupling, a narrow gap in r²SCAN of a compound of Sb, Te, Hg or Tl can be too wide as well as too narrow."]}, "run_times": {"this_property": ["r²SCAN+SOC single point with band energies, 7 runs (11 atoms, 5×5×5 k-mesh): from 21 s (bands at 5 k-points) to 72 s (bands at 81 k-points) on 16 vCPUs (Intel Xeon), summing to 5.0 min.", "Gaussian-process model of a hybrid's correction to the bands, 4 runs: 1 to 2 s each on 4 vCPUs (AMD EPYC), summing to 7 s.", "HSE06+SOC single point with band energies, 3 runs (11 atoms, 16 k-points, light settings): from 2.4 min (bands at 12 k-points) to 6.7 min (bands at 18 k-points) on 16 vCPUs, summing to 14 min.", "BoltzTraP2, band interpolation and Boltzmann transport (11 atoms, 18 bands, 174 irreducible k-points): 5 s on 4 vCPUs (AMD EPYC).", "BoltzTraP2, band interpolation and search for valleys (11 atoms, 18 bands, 174 irreducible k-points): 2 s on 4 vCPUs (AMD EPYC).", "Together these used 5.1 vCPU-hours."]}}